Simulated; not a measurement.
{"formula": "Mg2Ni3IrSi4", "space_group": "P-4m2", "property": "orbital make-up of the electronic states", "method": {"name": "r²SCAN, with Löwdin's projections of the states", "program": "our DFT code", "known_error": "In our tests on 61 crystals, our DFT code and VASP agreed within 0.05 eV on a centre and 1 point on a share nine times in ten, but another choice of orbitals often changes a share by 10 to 60% of itself, and typically moves a centre by 0.1 eV, or by 0.3 for an early metal's d and 0.7 for a metal's p."}, "notes": ["Our DFT code projects the states on free atoms' orbitals, made orthogonal by Löwdin's method, and our own script averages over energy, so counts and shares are approximate.", "A shell's centre is the mean energy of the middle 80% of its filled states, over all its element's atoms, and its marks are the means around their 10% and 90% points. Its count includes its share of the bonds, so a formally empty shell has one too.", "Energies are from the Fermi level, and states are counted down to −12 eV, or −17 for Si 3p. A shell may have gaps between its marks, so its centre is a mean and needn't be a level. Weight in a distant band can pull a mark far out, and the centre too.", "Densities of states are of both spins, and are converged to about 5%, except beside narrow peaks and in dips. Those at the Fermi level are averaged over about 0.1 eV, so beside a steep edge they take in its tail.", "The rest of the states lies in shells that aren't named, such as most elements' outer s, or in no orbital, as between the atoms. Most metals' empty p shells aren't projected on, so their neighbours' counts and shares take in part of that weight.", "These states are calculated without spin–orbit coupling, which would split Ir 5d."], "values": {"filled_shells": {"Ni 3d": {"electrons_per_atom": 8.9, "centre_eV": -2.71, "lower_mark_eV": -4.4, "upper_mark_eV": -1.4}, "Ir 5d": {"electrons_per_atom": 8.2, "centre_eV": -4.08, "lower_mark_eV": -6.7, "upper_mark_eV": -1.7}, "Si 3p": {"electrons_per_atom": 3.2, "centre_eV": -4.41, "lower_mark_eV": -7.9, "upper_mark_eV": -1.0}}, "states_at_the_fermi_level_per_eV_per_atom": 0.31, "mean_states_per_eV_per_atom_in_ranges_from_the_fermi_level": {"−1.5 to 0 eV": 0.39, "−0.3 to 0 eV": 0.3, "0 to 0.3 eV": 0.34, "0 to 1.5 eV": 0.36}, "shares_at_the_fermi_level_percent": {"Si 3p": 41, "Ni 3d": 29, "Ir 5d": 10, "the rest": 21}, "states_at_the_fermi_level_per_eV_per_atom_of_its_element": {"Ni 3d": 0.3, "Ir 5d": 0.3, "Si 3p": 0.32}}, "structure": {"cell": {"a": 3.743, "c": 10.022}, "sites": [["Mg", "2g", 0, 0.5, 0.255], ["Ni", "1a", 0, 0, 0], ["Ni", "2g", 0, 0.5, 0.6359], ["Ir", "1b", 0.5, 0.5, 0], ["Si", "1c", 0.5, 0.5, 0.5], ["Si", "1d", 0, 0, 0.5], ["Si", "2g", 0, 0.5, 0.8589]], "relaxed_in": "r²SCAN", "starting_structure": "a calculated one from the Alexandria database"}, "ground_state": {"method": "r²SCAN", "program": "our DFT code", "energy_above_hull_meV_per_atom": 54, "magnetic_order": "none"}, "notes_on_the_results": {"notes": ["Within 1.5 eV of the Fermi level the density of states, per eV and atom and averaged over about 0.1 eV, is highest (0.63) at the lower end of that range. Within 1.5 eV of the Fermi level it is lowest (0.28) at the upper end of that range."]}, "run_times": {"this_property": ["Our DFT code, r²SCAN single point with density of states (10 atoms, 400 k-points, 2,268-point k-mesh for the density of states): 19 s on 16 vCPUs (AMD EPYC)."]}}